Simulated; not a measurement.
{"formula": "Ag2AlCr2S6", "space_group": "C2/m", "property": "relaxed structure and formation energy", "method": {"name": "r²SCAN", "program": "dft", "known_error": "On magnetic metals in our tests, it missed measured formation enthalpies by 0.08 eV per atom and volumes by 2% on average. Its competing phases and elements may have used any of our builds. Put on one zero, their energies agreed within 0.13 meV per atom in nine of ten, but about one magnetic run in fifty ended in another state."}, "notes": ["A learned potential took the relaxation's first steps, and DFT finished it. No distortion of lower symmetry was looked for, except any that an order of spins or orbitals brings, so the crystal may be unstable against one.", "The hull is built from a list of measured and predicted phases of these elements, in the same method. Most of those were relaxed by a learned potential and then loosely by DFT, which in a few left the potential's cell as it was.", "In our tests the cohesive energies of 22 transition metals missed by 0.4 eV per atom on average, and a compound carries its elements' errors in proportion.", "A label such as S1 counts that element's sites, in the structure's order.", "Our list of phases has no other structure of this formula, so none was compared.", "r²SCAN can give a metal moments that are too large, or that the real one lacks, and can choose the wrong order."], "caution": "Some of these results are doubtful; see the notes after them.", "values": {"formation_energy_eV_per_atom": -0.759, "energy_above_hull_meV_per_atom": 87, "cohesive_energy_eV_per_atom": 3.85, "band_gap_eV": 0.0, "states_at_fermi_level_per_eV_per_atom": 0.08, "unenhanced_sommerfeld_coefficient_mJ_per_K2_per_mol_of_atoms": 0.18, "density_g_per_cm3": 4.0, "volume_Å3_per_atom": 20.34, "magnetic_order": "antiferromagnetic", "kind_of_order_is_decided_in_this_method": false, "net_moment_μB_per_formula_unit": 0.0, "dimensions_of_bonding": 3, "is_polar": false, "nearest_neighbours_Å": {"Cr–S": 2.33, "Ag–S": 2.36, "Al–S": 2.37}, "neighbours": {"Ag": "2 S at 2.36 Å (179° apart)", "Al": "6 S (4 at 2.37 and 2 at 2.43 Å) [AlS₆ octahedron, angles 87 to 93°]", "Cr": "6 S (2 at 2.33, 2 at 2.40 and 2 at 2.45 Å) and 1 Cr at 3.05 Å [CrS₆ octahedron, angles 82 to 98°]", "S1": "2 Cr at 2.33 Å and 1 Al at 2.43 Å", "S2": "1 Ag at 2.36 Å, 1 Al at 2.37 Å and 2 Cr at 2.40 and 2.45 Å"}, "shortest_distances_of_other_pairs_Å": {"Ag–Ag": 3.39, "Al–Cr": 3.4}, "lowest_mixture_of_other_formulas": [{"formula": "AgCrS2", "space_group": "R-3m", "share_of_atoms": 0.364, "formation_energy_eV_per_atom": -0.744, "structure_is_by_analogy": true}, {"formula": "AgAlCr4S8", "space_group": "F-43m", "share_of_atoms": 0.318, "formation_energy_eV_per_atom": -1.028, "structure_is_from": "the Materials Project"}, {"formula": "AgAlS2", "space_group": "I-42d", "share_of_atoms": 0.273, "formation_energy_eV_per_atom": -0.913, "structure_is_from": "the Materials Project"}, {"formula": "S", "share_of_atoms": 0.045}], "energy_above_that_mixture_meV_per_atom": 87}, "structure": {"cell": {"a": 6.083, "b": 10.142, "c": 7.535, "beta": 105.76}, "sites": [["Ag", "4g", 0, 0.1671, 0], ["Al", "2c", 0, 0, 0.5], ["Cr", "4h", 0, 0.3496, 0.5], ["S", "4i", 0.3915, 0, 0.6934], ["S", "8j", 0.1083, 0.1694, 0.3251]], "relaxed_in": "r²SCAN", "before_relaxation": {"source": "a calculated one from the Alexandria database", "space_group": "C2/m", "cell": {"a": 6.103, "b": 10.168, "c": 7.561, "beta": 105.51}, "sites": [["Ag", "4g", 0, 0.1678, 0], ["Al", "2c", 0, 0, 0.5], ["Cr", "4h", 0, 0.3509, 0.5], ["S", "4i", 0.3906, 0, 0.692], ["S", "8j", 0.1101, 0.1705, 0.3267]]}}, "notes_on_the_results": {"notes": ["The states at the Fermi level are averaged over about 0.1 eV. Its bands overlap so little that this average may be what gives it most of them, so they and the Sommerfeld coefficient are only rough.", "Through its 6 S, Al shares edges with 6 Cr. Through its 6 S, Cr shares edges with 3 Al and 3 Cr. That count leaves out Ag.", "The formation energy is relative to fcc Ag, fcc Al, antiferromagnetic bcc Cr and orthorhombic S₈.", "The AgCrS₂ in the mixture lies 14 meV per atom below a measured form, which is in space group R3m (COD 1534298).", "The magnetic order is undecided, since the lowest states are too close to rank with confidence.", "Any gap is under 0.05 eV, as the valence and conduction bands touch or nearly do.", "Its bands, in r²SCAN, touch or overlap only slightly, and that functional can close a real gap."]}, "run_times": {"relaxation_and_ground_state": ["The learned potential PET-OMat, first guess at the structure, which DFT may not use (11 atoms): 13 s on 4 vCPUs (AMD EPYC).", "r²SCAN single point, 2 runs (11 atoms): 12 s (45 k-points, spin-polarised) and 13 s (192 k-points, light settings) on 4 vCPUs (AMD EPYC).", "r²SCAN single point, 20 runs (spin-polarised): from 9 s (11 atoms, 192 k-points, light settings) to 53 s (22 atoms, 240 k-points) on 16 vCPUs (AMD EPYC), summing to 7.4 min.", "r²SCAN relaxation, 3 runs (spin-polarised): from 28 s (11 atoms, 160 k-points, 8 steps) to 45 s (22 atoms, 80 k-points, 10 steps) on 16 vCPUs (AMD EPYC), summing to 1.9 min.", "r²SCAN single point with band energies, 2 runs (22 atoms, 240 k-points, spin-polarised): 50 s (bands at 30 k-points) and 88 s (bands at 163 k-points) on 16 vCPUs (AMD EPYC).", "Together these used 3.1 vCPU-hours."]}}